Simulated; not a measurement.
{"formula": "Mg4CoIn", "space_group": "Immm", "property": "relaxed structure and formation energy", "method": {"name": "r²SCAN", "program": "dft", "known_error": "On magnetic metals in our tests, it missed measured formation enthalpies by 0.08 eV per atom and volumes by 2% on average. Its competing phases and elements may have used any of our builds. Put on one zero, their energies agreed within 0.13 meV per atom in nine of ten, but about one magnetic run in fifty ended in another state."}, "notes": ["A learned potential took the relaxation's first steps, and DFT finished it. No distortion of lower symmetry was looked for, except any that an order of spins or orbitals brings, so the crystal may be unstable against one.", "The hull is built from a list of measured and predicted phases of these elements, in the same method. Most of those were relaxed by a learned potential and then loosely by DFT, which in a few left the potential's cell as it was.", "In our tests the cohesive energies of 22 transition metals missed by 0.4 eV per atom on average, and a compound carries its elements' errors in proportion.", "The states at the Fermi level are averaged over about 0.1 eV.", "A label such as Mg1 counts that element's sites, in the structure's order.", "The formation energy is relative to hcp Mg, ferromagnetic fcc Co (lower in r²SCAN than its usual form) and tetragonal In.", "Our list of phases has no other structure of this formula, so none was compared.", "r²SCAN puts the magnetic metals Cr, Fe and Co too low in energy beside many of their compounds, so one that has been made can seem unstable, most of all where that element is among its competing phases. In our tests, the formation energies of CoSb, Co₂P, Zr₂Co, HfCo₂, FeGe, FeSi and Cr₃Si lay about 0.1 to 0.2 eV per atom above measured ones, but those of Pt's alloys with Cr or Fe (CrPt₃, FePt, FePt₃ and Fe₃Pt) lay about as far below.", "r²SCAN can give a metal moments that are too large, or that the real one lacks, and can choose the wrong order."], "caution": "Some of these results are doubtful; see the notes after them.", "structure": {"cell": {"a": 4.957, "b": 7.201, "c": 13.648}, "sites": [["Mg", "4g", 0, 0.3014, 0], ["Mg", "4i", 0, 0, 0.1735], ["Mg", "8l", 0, 0.2576, 0.3732], ["Co", "4e", 0.2605, 0, 0], ["In", "4j", 0.5, 0, 0.3115]], "relaxed_in": "r²SCAN", "before_relaxation": {"source": "a calculated one from the Alexandria database", "space_group": "Immm", "cell": {"a": 5.123, "b": 7.09, "c": 13.642}, "sites": [["Mg", "4g", 0, 0.2965, 0], ["Mg", "4i", 0, 0, 0.1694], ["Mg", "8l", 0, 0.2503, 0.3774], ["Co", "4e", 0.277, 0, 0], ["In", "4j", 0.5, 0, 0.3074]]}}, "values": {"formation_energy_eV_per_atom": -0.016, "energy_above_hull_meV_per_atom": 58, "cohesive_energy_eV_per_atom": 2.34, "band_gap_eV": 0.0, "states_at_fermi_level_per_eV_per_atom": 0.22, "unenhanced_sommerfeld_coefficient_mJ_per_K2_per_mol_of_atoms": 0.52, "density_g_per_cm3": 3.69, "volume_Å3_per_atom": 20.3, "magnetic_order": "antiferromagnetic", "kind_of_order_is_decided_in_this_method": true, "net_moment_μB_per_formula_unit": 0.0, "dimensions_of_bonding": 3, "is_polar": false, "nearest_neighbours_Å": {"Co–Co": 2.37, "Mg–Co": 2.53, "Mg–In": 2.94}, "neighbours": {"Mg1": "2 Co at 2.53 Å (62° apart), 7 Mg (1 at 2.86, 4 at 3.05 and 2 at 3.21 Å) and 2 In at 2.94 Å", "Mg2": "2 Co at 2.70 Å (57° apart), 8 Mg (4 at 3.10, 2 at 3.21 and 2 at 3.30 Å) and 4 In (2 at 3.11 and 2 at 3.61 Å)", "Mg3": "2 Co at 2.73 Å (52° apart), 7 Mg at 3.05 to 3.49 Å and 3 In (1 at 3.07 and 2 at 3.21 Å)", "Co": "2 Co at 2.37 and 2.58 Å and 8 Mg (2 at 2.53, 2 at 2.70 and 4 at 2.73 Å)", "In": "12 Mg (10 at 2.94 to 3.21 and 2 at 3.61 Å) [anticuboctahedron]"}, "lowest_mixture_of_other_formulas": [{"formula": "Mg3In", "space_group": "Pm-3m", "share_of_atoms": 0.667, "formation_energy_eV_per_atom": -0.111, "structure_is_from": "the Materials Project"}, {"formula": "Co", "share_of_atoms": 0.167}, {"formula": "Mg", "share_of_atoms": 0.167}], "energy_above_that_mixture_meV_per_atom": 58}, "notes_on_the_results": {"notes": ["In its magnetic order, a distortion shifts atoms by up to 0.02 Å, which is averaged out in the structure that is given.", "Its electrons could fill whole bands, but these overlap the next by at least 1.07 eV."]}, "run_times": {"relaxation_and_ground_state": ["The learned potential PET-OMat, first guess at the structure, which DFT may not use (12 atoms): 7 s on 4 vCPUs (Intel Xeon).", "r²SCAN single point, 2 runs (12 atoms): 12 s (192 k-points, light settings) and 17 s (48 k-points, spin-polarised) on 4 vCPUs (AMD EPYC).", "r²SCAN single point, 16 runs (spin-polarised): from 8 s (12 atoms, 192 k-points, light settings) to 62 s (24 atoms, 240 k-points) on 16 vCPUs (AMD EPYC), summing to 5.7 min.", "r²SCAN relaxation, 3 runs (spin-polarised): from 24 s (12 atoms, 160 k-points, 7 steps) to 75 s (24 atoms, 240 k-points, 5 steps) on 16 vCPUs (AMD EPYC), summing to 2.2 min.", "r²SCAN single point with band energies (24 atoms, 240 k-points, bands at 146 k-points, spin-polarised): 3.3 min on 16 vCPUs (Intel Xeon).", "Together these used 3.0 vCPU-hours."]}}